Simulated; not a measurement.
{"formula": "FeCO3", "space_group": "R-3c", "property": "how the gap and the moments change with volume and pressure", "method": {"name": "a calculation under pressure, starting from the crystal as relaxed in PBE", "program": "our DFT code", "run_in": "PBE", "as_run": ["Our DFT code calculated the response to pressure, in PBE."], "in_general": "The crystal is held at 2% less and more volume, or 1% if its gap is narrow, with its shape and atoms relaxed, in the ground state's own method and magnetic order. The gap is that method's own, and not a hybrid's. No slope counts where the two sides differ widely, as when another band edge or spin state takes over. Our DFT code or VASP gives each cell's forces, stress, moments and levels. Our DFT code relaxes the atoms, and our own scripts do so for VASP, whose stress they correct for its cutoff. They also choose the cells and take differences."}, "notes": ["Our DFT code calculated the response to pressure, in PBE."], "structure": {"cell": {"a": 4.717, "c": 15.473}, "sites": [["Fe", "6b", 0, 0, 0], ["C", "6a", 0, 0, 0.25], ["O", "18e", 0.2748, 0, 0.25]], "relaxed_in": "PBE", "starting_structure": "a measured one from the Crystallography Open Database"}, "values": {"gap's_slope_with_the_logarithm_of_the_volume_in_eV": 0.37, "gap's_slope_with_pressure_in_meV_per_GPa": -3.6, "least_direct_gap's_slope_with_the_logarithm_of_the_volume_in_eV": 0.33, "growth_of_the_moments_for_1%_more_volume_in_%": 0.11, "bulk_modulus_under_hydrostatic_pressure_in_GPa": 103}, "notes_on_the_results": {"notes": ["Under pressure: with 1% less and more volume (steps of 0.01 in ln V), and the shape and atoms relaxed, in the same magnetic order, the pressure changes by +1.05 and −1.00 GPa, which is a bulk modulus of 103 GPa. Each 1% of volume changes a by 0.20% and c by 0.57%.", "The PBE gap changes by −4 meV when squeezed and by +3 meV when stretched, so dE/d ln V is 0.37 eV and dE/dP is −3.6 meV per GPa.", "The least direct gap changes by −3 meV when squeezed and by +3 meV when stretched, so its dE/d ln V is 0.33 eV and its dE/dP is −3.3 meV per GPa.", "The integral of the spin density's size, which is 0.77 μB per atom, changes by −0.11% when squeezed and by +0.10% when stretched, so d ln m/d ln V is 0.11."]}, "run_times": {"this_calculation": ["Our DFT code, PBE relaxation in a fixed cell, 9 runs (20 atoms, 200 k-points, spin-polarised): from 58 s (6 steps) to 3.8 min (9 steps) on 16 vCPUs, summing to 16 min.", "Our DFT code, PBE single point with band energies, 3 runs (20 atoms, 200 k-points, spin-polarised): from 24 s to 38 s (both of those: bands at 73 k-points) on 16 vCPUs (AMD EPYC), summing to 94 s.", "Together these used 4.7 vCPU-hours."]}}